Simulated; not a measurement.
{"formula": "BaCu2Sb3", "space_group": "I4/mmm", "property": "electric field gradients and quadrupole couplings", "method": {"name": "r²SCAN+rVV10", "program": "dft", "known_error": "In our tests on 74 crystals, 83 quadrupole couplings of various elements lay typically 10% from the measured ones, and within 25% four times in five, though small ones can be far off."}, "notes": ["The gradients are for atoms at rest. Vzz is the tensor's principal value of largest size. A coupling is the size of eQVzz/h, for the isotope's tabulated quadrupole moment Q (Stone, IAEA, INDC(NDS)-0833, 2021). A site's number counts its element's sites in the structure's order.", "Spin–orbit coupling is left out, which can move the gradients at and beside Sb. In our tests it moved some heavy elements' by next to nothing, and Bi's in Bi₂Se₃ by over half."], "caution": "Some of these results are doubtful; see the notes after them.", "structure": {"cell": {"a": 4.762, "c": 26.041}, "sites": [["Ba", "4e", 0, 0, 0.1558], ["Cu", "4d", 0, 0.5, 0.25], ["Cu", "4e", 0, 0, 0.4007], ["Sb", "4e", 0, 0, 0.3011], ["Sb", "8g", 0, 0.5, 0.054]], "relaxed_in": "r²SCAN+rVV10", "starting_structure": "a calculated one from the Alexandria database"}, "values": {"sites": {"Ba": {"Vzz_1e21_V_per_m2": 1.7, "asymmetry": 0.0, "isotope": "137Ba", "quadrupole_coupling_size_MHz": 9.7, "highest_NQR_line_MHz": 4.85}, "Cu1": {"Vzz_1e21_V_per_m2": -0.03}, "Cu2": {"Vzz_1e21_V_per_m2": -1.98, "asymmetry": 0.0, "Vzz_axis": "along c (towards a neighbouring Sb)", "isotope": "63Cu", "quadrupole_coupling_size_MHz": 10.5, "highest_NQR_line_MHz": 5.27}, "Sb1": {"Vzz_1e21_V_per_m2": 5.48, "asymmetry": 0.0, "isotope": "121Sb", "quadrupole_coupling_size_MHz": 71.9, "highest_NQR_line_MHz": 21.6}, "Sb2": {"Vzz_1e21_V_per_m2": 3.47, "asymmetry": 0.85, "isotope": "121Sb", "quadrupole_coupling_size_MHz": 45.6, "highest_NQR_line_MHz": 12.4}}}, "ground_state": {"method": "r²SCAN+rVV10", "program": "dft", "energy_above_hull_meV_per_atom": 78, "magnetic_order": "none"}, "notes_on_the_results": {"notes": ["At Cu1, a coarser mesh of k-points changes the gradient by 94%.", "By Löwdin's projections, Cu1's d orbitals hold 9.80 electrons, and dxy + dx²−y² − (dxz + dyz)/2 − dz² is +0.01, with z along the axis of Vzz; Cu2's d orbitals hold 9.76 electrons, and dxy + dx²−y² − (dxz + dyz)/2 − dz² is 0.00, with z along the axis of Vzz. These counts move charge from anions to cations, so they compare only between sites with like neighbours, and to about 0.03 electron. A positive imbalance makes Vzz more positive, but uneven p orbitals, which aren't counted, often outweigh it.", "At Ba, Sb1 and Sb2, a coarser mesh of k-points may change the gradient by up to a quarter, or by 0.04 × 10²¹ V/m² where it is small.", "At Cu1 the asymmetry comes out as 0.00, with Vzz along c, and 63Cu's coupling and highest NQR line as 0.165 and 0.083 MHz. Only Vzz is given as a value, and it shows only that the gradient is near zero, since in a metal so small a one may be mostly the k-mesh's noise.", "Where the asymmetry is near 1, Vzz's sign and axis say little."]}, "run_times": {"this_property": ["r²SCAN+rVV10 single point with electric field gradients (12 atoms, 675 k-points): 21 s on 16 vCPUs (Intel Xeon).", "r²SCAN+rVV10 single point with electric field gradients (12 atoms, 288 k-points): 75 s on 4 vCPUs (Intel Xeon).", "r²SCAN+rVV10 single point (12 atoms, 288 k-points): 1.7 min on 4 vCPUs (Intel Xeon).", "Together these used 17 vCPU-minutes."]}}